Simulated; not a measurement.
{"series": "Capture at the (0/-1) level of Cd on a cation's site, in several hosts", "what_changes": "the host", "about": "These values are gathered from the members' own records, and the series may have further members that aren't given here. A pair of members is compared in the methods that have both. The methods disagree on it if two put it in opposite orders, each by more than any stated margin, and it's otherwise too close to tell if one is within that margin. Signs are counted likewise. A percentage is null where the mean size is within the margin. Agreement between methods doesn't show that they're right.", "quantities": [{"quantity": "the level above the valence band, in eV", "methods_and_checks": ["DFT, in supercells of 120 to 224 sites, with the screened hybrid HSE06, r²SCAN with 1/ε∞ of exact exchange (DD-r²SCAN), the middle-range hybrid HISS and plain r²SCAN. Each has its own band edges and its own curves, along the line between the two charges' minima. A small v is a vacancy. HSE06's levels passed their lab check, missing 55 measured ones, mostly in Si, Ge and GaN, by 0.13 eV on average (10% of the gap), while HISS's and r²SCAN's failed it. HSE06's differences within a host missed by 0.14 eV, nearly their own mean size, its only three in oxides were about 0.4 eV too shallow, and no gate oxide or silicon nitride was checked."], "members": [{"member": "Cd_In in bixbyite In₂O₃", "note": "It lies on site 2 of In's 2 kinds (6 O at a mean 2.19 Å in the crystal).", "HSE06": 0.88, "DD-r²SCAN": 1.25, "HISS": 1.04, "r²SCAN": 0.57}, {"member": "Cd_Sn in rutile SnO₂", "note": "Its own record has further notes.", "HSE06": 0.92, "DD-r²SCAN": 1.38}, {"member": "Cd_Ga in wurtzite GaN", "HSE06": 0.47, "DD-r²SCAN": 0.72, "HISS": 0.75, "r²SCAN": 0.23}, {"member": "Cd_Ti in tetragonal SrTiO₃", "note": "-1 is never the stable charge. Its own record has further notes.", "HISS": 1.81}, {"member": "Cd_Ge in rutile GeO₂", "HSE06": 0.72, "DD-r²SCAN": 1.21, "HISS": 1.07, "r²SCAN": 0.18}, {"member": "Cd_Ga in β-Ga₂O₃", "note": "It lies on site 2 of Ga's 2 kinds (6 O at a mean 2.00 Å in the crystal).", "HSE06": 0.93, "DD-r²SCAN": 1.61, "HISS": 1.43, "r²SCAN": 0.48}, {"member": "Cd_Zr in monoclinic ZrO₂", "note": "-1 is never the stable charge. Its own record has further notes.", "HSE06": 1.72, "DD-r²SCAN": 1.84, "HISS": 2.21, "r²SCAN": 0.66}, {"member": "Cd_Al in wurtzite AlN", "HSE06": 0.99, "DD-r²SCAN": 1.47, "HISS": 1.35, "r²SCAN": 0.63}, {"member": "Cd_Hf in monoclinic HfO₂", "note": "-1 is never the stable charge. Its own record has further notes.", "HSE06": 1.52, "DD-r²SCAN": 1.72, "HISS": 2.03, "r²SCAN": 0.42}, {"member": "Cd_Si in β-Si₃N₄", "note": "Its own record has further notes.", "DD-r²SCAN": 1.26, "HISS": 1.12, "r²SCAN": 0.35}, {"member": "Cd_Si in α-quartz SiO₂", "note": "Its own record has further notes. In Cd_Si(0), Cd has left its site.", "HSE06": 2.85, "DD-r²SCAN": 4.12, "HISS": 3.42}, {"member": "Cd_Al in α-Al₂O₃", "note": "Its own record has further notes.", "HSE06": 1.3, "DD-r²SCAN": 2.12, "HISS": 1.59, "r²SCAN": 0.94}]}, {"quantity": "the mean of the two charges' relaxation energies, in eV", "methods_and_checks": ["DFT, in supercells of 120 to 224 sites, with the screened hybrid HSE06, r²SCAN with 1/ε∞ of exact exchange (DD-r²SCAN), the middle-range hybrid HISS and plain r²SCAN. Each has its own band edges and its own curves, along the line between the two charges' minima. A small v is a vacancy. These missed their lab check: 20 in HSE06, mostly in GaN, were too large by 0.17 eV on average (53% of their mean), as an offset and not a factor, though changes within a host were good to 28%."], "members": [{"member": "Cd_In in bixbyite In₂O₃", "note": "It lies on site 2 of In's 2 kinds (6 O at a mean 2.19 Å in the crystal). r²SCAN's rests on an extended curve.", "HSE06": 0.59, "DD-r²SCAN": 0.63, "r²SCAN": 0.48}, {"member": "Cd_Sn in rutile SnO₂", "note": "Its own record has further notes.", "HSE06": 0.59, "DD-r²SCAN": 0.63, "r²SCAN": 0.49}, {"member": "Cd_Ga in wurtzite GaN", "note": "HSE06's and DD-r²SCAN's rest on an extended curve.", "HISS": 0.58}, {"member": "Cd_Ti in tetragonal SrTiO₃", "note": "-1 is never the stable charge. Its own record has further notes. HSE06's, HISS's and r²SCAN's rest on an extended curve.", "HSE06": 2.92, "HISS": 3.55}, {"member": "Cd_Ge in rutile GeO₂", "note": "r²SCAN's rests on an extended curve.", "DD-r²SCAN": 0.74, "r²SCAN": 0.56}, {"member": "Cd_Ga in β-Ga₂O₃", "note": "It lies on site 2 of Ga's 2 kinds (6 O at a mean 2.00 Å in the crystal). r²SCAN's rests on an extended curve.", "HSE06": 0.73, "DD-r²SCAN": 1.06, "HISS": 1.17, "r²SCAN": 0.54}, {"member": "Cd_Zr in monoclinic ZrO₂", "note": "-1 is never the stable charge. Its own record has further notes. HSE06's, DD-r²SCAN's, HISS's and r²SCAN's rest on an extended curve.", "HSE06": 3.3, "DD-r²SCAN": 3.42, "HISS": 3.98}, {"member": "Cd_Al in wurtzite AlN", "HSE06": 0.57, "DD-r²SCAN": 0.65, "HISS": 0.72, "r²SCAN": 0.45}, {"member": "Cd_Hf in monoclinic HfO₂", "note": "-1 is never the stable charge. Its own record has further notes. HSE06's, DD-r²SCAN's, HISS's and r²SCAN's rest on an extended curve.", "HSE06": 3.28, "DD-r²SCAN": 3.44, "HISS": 3.95}, {"member": "Cd_Si in β-Si₃N₄", "note": "Its own record has further notes. HSE06's and r²SCAN's rest on an extended curve.", "HSE06": 0.63, "HISS": 0.85, "r²SCAN": 0.34}, {"member": "Cd_Si in α-quartz SiO₂", "note": "Its own record has further notes. In Cd_Si(0), Cd has left its site.", "HSE06": 3.74, "DD-r²SCAN": 4.85, "HISS": 4.56}, {"member": "Cd_Al in α-Al₂O₃", "note": "Its own record has further notes.", "HSE06": 0.87, "DD-r²SCAN": 1.23, "HISS": 1.18, "r²SCAN": 0.75}]}, {"quantity": "the classical barrier to capturing an electron, in eV, where the level is in the gap and the curves give one under 2.5", "methods_and_checks": ["DFT, in supercells of 120 to 224 sites, with the screened hybrid HSE06, r²SCAN with 1/ε∞ of exact exchange (DD-r²SCAN), the middle-range hybrid HISS and plain r²SCAN. Each has its own band edges and its own curves, along the line between the two charges' minima. A small v is a vacancy. These missed their lab check: half of 16 in HSE06 were 0.12 to 2.3 eV where the measured activation energy is under 0.09, so a high one doesn't show that the real capture is slow."], "members": [{"member": "Cd_In in bixbyite In₂O₃", "note": "It lies on site 2 of In's 2 kinds (6 O at a mean 2.19 Å in the crystal)."}, {"member": "Cd_Sn in rutile SnO₂", "note": "Its own record has further notes. HSE06's, DD-r²SCAN's and r²SCAN's rest on an extended curve."}, {"member": "Cd_Ga in wurtzite GaN"}, {"member": "Cd_Ti in tetragonal SrTiO₃", "note": "-1 is never the stable charge. Its own record has further notes."}, {"member": "Cd_Ge in rutile GeO₂", "note": "HSE06's and r²SCAN's rest on an extended curve."}, {"member": "Cd_Ga in β-Ga₂O₃", "note": "It lies on site 2 of Ga's 2 kinds (6 O at a mean 2.00 Å in the crystal)."}, {"member": "Cd_Zr in monoclinic ZrO₂", "note": "-1 is never the stable charge. Its own record has further notes. HSE06's, DD-r²SCAN's, HISS's and r²SCAN's rest on an extended curve.", "HSE06": 0.03, "DD-r²SCAN": 0.0, "HISS": 0.04, "r²SCAN": 0.01}, {"member": "Cd_Al in wurtzite AlN", "note": "HSE06's is over 2.5."}, {"member": "Cd_Hf in monoclinic HfO₂", "note": "-1 is never the stable charge. Its own record has further notes. HSE06's and HISS's rest on an extended curve.", "HSE06": 0.0, "HISS": 0.0, "r²SCAN": 0.0}, {"member": "Cd_Si in β-Si₃N₄", "note": "Its own record has further notes. HSE06's is over 2.5."}, {"member": "Cd_Si in α-quartz SiO₂", "note": "Its own record has further notes. In Cd_Si(0), Cd has left its site. HSE06's is 0.0 to 0.1, by where the extension begins."}, {"member": "Cd_Al in α-Al₂O₃", "note": "Its own record has further notes. HSE06's is over 2.5."}]}, {"quantity": "the classical barrier to capturing a hole, in eV, where the level is in the gap and the curves give one under 2.5", "methods_and_checks": ["DFT, in supercells of 120 to 224 sites, with the screened hybrid HSE06, r²SCAN with 1/ε∞ of exact exchange (DD-r²SCAN), the middle-range hybrid HISS and plain r²SCAN. Each has its own band edges and its own curves, along the line between the two charges' minima. A small v is a vacancy. These missed their lab check: half of 16 in HSE06 were 0.12 to 2.3 eV where the measured activation energy is under 0.09, so a high one doesn't show that the real capture is slow."], "members": [{"member": "Cd_In in bixbyite In₂O₃", "note": "It lies on site 2 of In's 2 kinds (6 O at a mean 2.19 Å in the crystal). HSE06's, DD-r²SCAN's, HISS's and r²SCAN's rest on an extended curve.", "HSE06": 0.06, "HISS": 0.07, "r²SCAN": 0.01}, {"member": "Cd_Sn in rutile SnO₂", "note": "Its own record has further notes.", "HSE06": 0.05, "r²SCAN": 0.01}, {"member": "Cd_Ga in wurtzite GaN", "note": "HSE06's, DD-r²SCAN's, HISS's and r²SCAN's rest on an extended curve.", "HSE06": 0.02, "HISS": 0.04, "r²SCAN": 0.0}, {"member": "Cd_Ti in tetragonal SrTiO₃", "note": "-1 is never the stable charge. Its own record has further notes. r²SCAN's rests on an extended curve."}, {"member": "Cd_Ge in rutile GeO₂", "note": "HSE06's and r²SCAN's rest on an extended curve.", "HSE06": 0.0, "DD-r²SCAN": 0.09, "HISS": 0.04, "r²SCAN": 0.06}, {"member": "Cd_Ga in β-Ga₂O₃", "note": "It lies on site 2 of Ga's 2 kinds (6 O at a mean 2.00 Å in the crystal). HSE06's, DD-r²SCAN's, HISS's and r²SCAN's rest on an extended curve.", "HSE06": 0.03, "HISS": 0.08, "r²SCAN": 0.0}, {"member": "Cd_Zr in monoclinic ZrO₂", "note": "-1 is never the stable charge. Its own record has further notes. r²SCAN's rests on an extended curve."}, {"member": "Cd_Al in wurtzite AlN", "note": "HSE06's, DD-r²SCAN's, HISS's and r²SCAN's rest on an extended curve.", "r²SCAN": 0.04}, {"member": "Cd_Hf in monoclinic HfO₂", "note": "-1 is never the stable charge. Its own record has further notes. r²SCAN's rests on an extended curve."}, {"member": "Cd_Si in β-Si₃N₄", "note": "Its own record has further notes. HSE06's, DD-r²SCAN's, HISS's and r²SCAN's rest on an extended curve.", "HSE06": 0.02, "HISS": 0.05, "r²SCAN": 0.0}, {"member": "Cd_Si in α-quartz SiO₂", "note": "Its own record has further notes. In Cd_Si(0), Cd has left its site. DD-r²SCAN's rests on an extended curve.", "HSE06": 0.02, "HISS": 0.09}, {"member": "Cd_Al in α-Al₂O₃", "note": "Its own record has further notes. HSE06's, HISS's and r²SCAN's rest on an extended curve.", "HSE06": 0.07, "r²SCAN": 0.03}]}]}